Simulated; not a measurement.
{"formula": "NaNiAlF6", "space_group": "P4_2nm", "property": "orbital make-up of the electronic states", "method": {"name": "r²SCAN+U (U = 2.4 eV on Ni), with Löwdin's projections of the states", "program": "our DFT code", "known_error": "In our tests on eleven compounds of Cr to Ni, VASP's U, which acts on other orbitals than our DFT code's, gave the d states 1 to 9 points more of the valence edge, in one made the lowest empty state another band's, and moved the d states' centre up by up to 0.4 eV and the anion's p down by up to 0.6 in the five where those were compared, while another choice of orbitals often changes a share by 10 to 60% of itself."}, "notes": ["Our DFT code projects the states on free atoms' orbitals, made orthogonal by Löwdin's method, and our own script averages over energy, so counts and shares are approximate.", "A shell's centre is the mean energy of the middle 80% of its filled states, over all its element's atoms, and its marks are the means around their 10% and 90% points. Its count includes its share of the bonds, so a formally empty shell has one too.", "What a shell has below the lowest energy that is counted, as in the 2s bands of N, O and F, is left out, so its count can be short.", "Energies are from the valence-band top, and states are counted down to −12 eV. A shell may have gaps between its marks, so its centre is a mean and needn't be a level. Weight in a distant band can pull a mark far out, and the centre too.", "The U lowers the filled states of the shell that it acts on and raises the empty ones, so these figures depend on its size.", "The shares of the highest filled and the lowest empty state are means over any states that are degenerate with them. Those within 0.3 eV can differ, since a flatter band nearby can outweigh that state.", "The rest of the states lies in shells that aren't named, such as most elements' outer s, or in no orbital, as between the atoms. Most metals' empty p shells aren't projected on, so their neighbours' counts and shares take in part of that weight.", "The remaining notes are on the crystal's structure and ground state.", "In our tests on five chlorides and bromides, the gap in r²SCAN with a U was up to 1.5 eV too narrow. We have tested no fluoride, whose gap may be several eV too narrow.", "r²SCAN+U can choose the wrong magnetic order, or give one to a crystal that really has none."], "caution": "The crystal's structure or ground state is in some doubt; see the notes after the results.", "values": {"filled_shells": {"Ni 3d": {"electrons_per_atom": 8.1, "centre_eV": -1.41, "lower_mark_eV": -4.3, "upper_mark_eV": -0.1}, "Al 3p": {"electrons_per_atom": 0.5, "centre_eV": -3.89, "lower_mark_eV": -4.8, "upper_mark_eV": -2.0}, "F 2p": {"electrons_per_atom": 5.7, "centre_eV": -2.59, "lower_mark_eV": -4.6, "upper_mark_eV": -0.9}}, "shares_within_0.3_eV_of_the_valence_band_top_percent": {"Ni 3d": 74, "F 2p": 26}, "shares_within_0.3_eV_of_the_conduction_band_bottom_percent": {"Ni 3d": 90, "F 2p": 7, "the rest": 2}, "shares_of_the_highest_filled_state_percent": {"Ni 3d": 68, "F 2p": 32}, "shares_of_the_lowest_empty_state_percent": {"Ni 3d": 90, "F 2p": 7, "Al 3p": 1, "the rest": 2}}, "structure": {"cell": {"a": 4.691, "c": 9.097}, "sites": [["Na", "2a", 0, 0, 0], ["Ni", "2a", 0, 0, 0.3283], ["Al", "2a", 0, 0, 0.6657], ["F", "4c", 0.1763, 0.1763, 0.512], ["F", "4c", 0.1972, 0.1972, 0.8046], ["F", "4c", 0.2259, 0.2259, 0.1769]], "relaxed_in": "r²SCAN+U (U = 2.4 eV on Ni)", "starting_structure": "a calculated one from the Alexandria database"}, "ground_state": {"method": "r²SCAN+U", "program": "our DFT code", "energy_above_hull_meV_per_atom": 27, "magnetic_order": "antiferromagnetic", "kind_of_order_is_decided_in_this_method": false}, "notes_on_the_results": {"notes": ["The remaining notes are on the crystal's structure and ground state.", "The magnetic order is undecided, since the lowest states are too close to rank with confidence.", "The gap depends on the order: in r²SCAN+U and on the same k-points, another state, with a net moment of 2.0 μB per formula unit, has a gap that is 0.12 eV narrower."]}, "run_times": {"this_property": ["Our DFT code, r²SCAN+U single point with density of states (36 atoms, 54 k-points, 432-point k-mesh for the density of states, spin-polarised): 4.9 min on 16 vCPUs (Intel Xeon)."]}}